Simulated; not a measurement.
{"formula": "K2MnP2S6", "space_group": "P2_1/c", "property": "effective masses", "method": {"name": "r²SCAN+rVV10 without spin–orbit coupling or phonons, as the bare bands' conductivity masses, averaged over each edge's carriers at 300 K", "program": "The DFT code and BoltzTraP2 26.3.1", "known_error": "We have no test on magnets or on bands as narrow as its electrons' and holes', whose masses depend strongly on the functional, and whose real carriers often hop as small polarons."}, "notes": ["A carrier's mass is the harmonic mean over directions.", "The distance to the next band is the least at one k-point, among the states within 0.1 eV of the edge.", "The moments are held in their order, which a real crystal may have lost at 300 K. Another order, even of nearly the same energy, can halve or double a heavy mass.", "The remaining notes are on the crystal's structure and ground state.", "Without a U, the gap in r²SCAN+rVV10 of a compound with moments on an open d shell can be several times too narrow.", "r²SCAN+rVV10 can choose the wrong magnetic order, or give one to a crystal that really has none."], "structure": {"cell": {"a": 6.158, "b": 12.076, "c": 8.488, "beta": 122.85}, "sites": [["K", "4e", 0.309, 0.1869, 0.5302], ["Mn", "2a", 0, 0, 0], ["P", "4e", 0.3476, 0.5364, 0.3634], ["S", "4e", 0.0645, 0.0791, 0.7427], ["S", "4e", 0.2145, 0.6701, 0.4305], ["S", "4e", 0.459, 0.0656, 0.263]], "relaxed_in": "r²SCAN+rVV10", "starting_structure": "a calculated one from the Materials Project"}, "values": {"electron_mass_mₑ": 7.1, "electron_masses_by_direction_mₑ": {"at 13° from [10−1]": 5.0, "along b": 6.2, "at 8° from [101]": 17}, "electron_density_of_states_mass_mₑ": 5.9, "effective_density_of_conduction_states_at_300_K_per_cm3": 3.6e+20, "distance_to_the_next_conduction_band_of_its_spin_eV": 0.0, "hole_mass_mₑ": 4.4, "hole_masses_by_direction_mₑ": {"at 4° from [10−1]": 2.6, "at 17° from [101]": 4.6, "along b": 13}, "hole_density_of_states_mass_mₑ": 3.9, "effective_density_of_valence_states_at_300_K_per_cm3": 1.9e+20, "distance_to_the_next_valence_band_of_its_spin_eV": 0.0}, "ground_state": {"method": "r²SCAN+rVV10", "program": "dft", "energy_above_hull_meV_per_atom": 0, "magnetic_order": "antiferromagnetic"}, "notes_on_the_results": {"notes": ["The magnetic cell is twice as large as the crystal's primitive cell. That folds the bands, so the next band can be the same one, brought from another wavevector."]}, "run_times": {"this_property": ["r²SCAN+rVV10 single point with band energies, 6 runs (44 atoms, 45 k-points, spin-polarised): from 38 s (bands at 1 k-point) to 4.9 min (bands at 320 k-points) on 16 vCPUs (AMD EPYC), summing to 16 min.", "BoltzTraP2, band interpolation and Boltzmann transport (44 atoms, 16 bands, 181 irreducible k-points): 3 s on 4 vCPUs (Intel Xeon).", "Together these used 4.3 vCPU-hours."]}}